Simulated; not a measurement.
{"formula": "MgRhPd14", "space_group": "Amm2", "property": "magnetic ground state among collinear orders", "method": {"name": "r²SCAN", "program": "dft", "known_error": "On metals with no moment on V to Ni or in an f shell in our tests, it told rightly whether a magnet has a net moment or is an antiferromagnet in 4 of 7, gave moments to 7 of 18 that have no magnetic order, and made weak magnets' moments several times too large. Its competing phases and elements may have used any of our builds. Put on one zero, their energies agreed within 0.13 meV per atom in nine of ten, but about one magnetic run in fifty ended in another state."}, "notes": ["The moments are spins alone, and a site's is that within a sphere whose radius is about 0.4 of its atom's shortest bond.", "A label such as Pd1 counts that element's sites, in the structure's order.", "r²SCAN can give a metal moments that are too large, or that the real one lacks, and can choose the wrong order."], "caution": "Some of these results are doubtful; see the notes after them.", "values": {"magnetic_order": "ferromagnetic", "kind_of_order_is_decided_in_this_method": true, "net_moment_μB_per_formula_unit": 5.87, "magnetisation_T": 0.29, "site_moments_μB": {"Rh": 1.13, "Pd1": 0.36, "Pd2": 0.37, "Pd3": 0.35, "Pd4": 0.34, "Pd5": 0.33, "Pd6": 0.41, "Pd7": 0.36}, "spin_polarisation_at_fermi_level_percent": -57, "list_of_orders": [{"order": "parallel spins", "energy_meV_per_magnetic_atom": 0}, {"order": "spins opposed in half of the Pd6–Rh pairs at 4.81 Å and none of the Rh–Rh pairs at 5.52 Å (0.2 μB on Pd)", "energy_meV_per_magnetic_atom": 96}, {"order": "another order (no moment on Pd)", "energy_meV_per_magnetic_atom": 109}]}, "structure": {"cell": {"a": 9.064, "b": 5.528, "c": 9.555}, "sites": [["Mg", "2a", 0, 0, 0], ["Rh", "2a", 0, 0, 0.4992], ["Pd", "2b", 0.5, 0, 0.1657], ["Pd", "2b", 0.5, 0, 0.665], ["Pd", "4c", 0.2472, 0, 0.3339], ["Pd", "4c", 0.2497, 0, 0.8335], ["Pd", "4d", 0, 0.2501, 0.7513], ["Pd", "4e", 0.5, 0.2499, 0.9154], ["Pd", "8f", 0.2461, 0.2494, 0.5822]], "relaxed_in": "r²SCAN", "starting_structure": "a calculated one from the Alexandria database"}, "ground_state": {"method": "r²SCAN", "program": "dft", "energy_above_hull_meV_per_atom": 37}, "notes_on_the_results": {"notes": ["By their coarse meshes of k-points, the list's energies can be several meV off.", "The polarisation is averaged over about 0.1 eV, and is negative since it favours the minority spin.", "This is the lowest state found from 13 collinear starts. The list's distances and energies, per Rh, are from rougher runs with fewer k-points, on the structure relaxed from parallel spins. With the two compared states relaxed and with the full k-points, the best other state lies 99 meV per Rh higher. Most of the moment lies outside the spheres of the atoms that count as magnetic, so these energies aren't couplings between those atoms' spins. The list leaves out further states, from +122 up.", "The ground state leaves out spin–orbit coupling, which is strong on Rh, and can change or remove the moments, and with them the order and any gap."]}}